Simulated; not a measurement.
{"material": "amorphous Hf₀.₆Ta₀.₄O₂.₂ on InP", "family": "amorphous insulators on silicon, germanium and other cubic channels", "design": {"channel": "InP", "host": "Hf", "guest": "Ta", "share": 0.4, "nitrogen": 0}, "what": "one cell of amorphous Hf₀.₆Ta₀.₄O₂.₂", "formula": "Hf18Ta12O66", "method": "Quenched from the melt with the learned potential PET-MAD, which also gave the vibrations, and relaxed with its cell in r²SCAN (our DFT code). The gap with vibrations is from one snapshot, so its difference from the gap at rest is noisy. A gap is at Γ. It passes over one filled level for every 20 anions, and up to as many empty ones that are spread over fewer than ten atoms. The optical permittivity is from r²SCAN in VASP.", "check_against_measurements": {"summary": "This method failed its check, against internal photoemission from one group on 12 channels and photoemission from seven groups on silicon. Between channels, a change in the insulator's conduction edge over the channel's valence edge was 0.68 eV off (root mean square), where 0.5 was allowed and predicting no change gives 0.70. A change of insulator was 0.69 eV off for electrons, against 0.64, and 0.87 for holes, against 0.92. Without silica, both were about twice as far off as predicting no change. Against internal photoemission, the conduction edges of insulators other than silica lay 0.5 eV too low on silicon, on average, and 0.5 eV too high on germanium. Barriers for holes were 0.7 eV too high on average, and Al₂O₃'s and HfO₂'s on silicon 0.9 to 2.3 eV too high. Nine of the alloy channels weren't compared, SiGe among them. The channel's gap, which the barrier for electrons subtracts, is unchecked, as are the density, the permittivity and the bonds.", "properties": {}}, "caveats": ["By our own rule, a cell is partly crystallised if its cations' strongest Bragg peak is over half a perfect crystal's. Glassy ones have 0.15 to 0.4 of it, and some lie between.", "The hybrid's gaps of these glasses can miss those of real films by about 2 eV either way. Silica's is 9.9 eV against a measured 8.9 (Afanas'ev and Stesmans, 2000)."], "quench_ps": 14.4, "partly_crystallised": false, "density_g_cm3": 8.283, "optical_permittivity_zz": 4.129, "gap_ev": {"r2scan": 3.963, "hse06": 5.04, "dielectric_dependent_pbe0": 5.735, "dielectric_dependent_pbe0_with_vibrations": 5.715}, "cations": {"Hf": {"anions_around": 6.611, "median_bond_angstrom": 2.119}, "Ta": {"anions_around": 6.167, "median_bond_angstrom": 1.997}}, "largest_force_left_ev_angstrom": 0.049, "structure_from_learned_potential": {"lattice_angstrom": [[10.89, 0.0, 0.0], [0.0, 10.89, 0.0], [0.0, 0.0, 10.89]], "sites_fractional": [["O", 0.182, 0.5544, 0.0794], ["Hf", 0.2595, 0.2985, 0.346], ["O", 0.2609, 0.1533, 0.7313], ["O", 0.5052, 0.1507, 0.7647], ["Hf", 0.6154, 0.0505, 0.0753], ["O", 0.0399, 0.7402, 0.1745], ["O", 0.0865, 0.798, 0.6833], ["Ta", 0.352, 0.6266, 0.3598], ["O", 0.8584, 0.6948, 0.9659], ["O", 0.1111, 0.7282, 0.949], ["O", 0.0361, 0.4299, 0.6477], ["O", 0.7876, 0.3684, 0.7286], ["O", 0.0784, 0.324, 0.3063], ["O", 0.2688, 0.2722, 0.1462], ["Hf", 0.9222, 0.6724, 0.3326], ["Hf", 0.398, 0.2339, 0.6176], ["O", 0.5695, 0.3253, 0.6316], ["O", 0.3418, 0.3922, 0.6854], ["Ta", 0.7322, 0.8105, 0.959], ["O", 0.595, 0.7141, 0.0207], ["O", 0.1943, 0.9598, 0.1615], ["O", 0.8971, 0.991, 0.4249], ["Ta", 0.8672, 0.4255, 0.5742], ["Hf", 0.999, 0.6021, 0.0398], ["Hf", 0.0694, 0.6164, 0.5936], ["O", 0.4349, 0.1224, 0.9997], ["O", 0.5958, 0.9491, 0.9112], ["O", 0.7231, 0.8054, 0.7839], ["O", 0.3274, 0.7821, 0.4154], ["O", 0.6982, 0.5092, 0.043], ["O", 0.0405, 0.7531, 0.4485], ["O", 0.7115, 0.5238, 0.5339], ["Ta", 0.3917, 0.8949, 0.5379], ["Hf", 0.6241, 0.9653, 0.7226], ["O", 0.7576, 0.3105, 0.4755], ["Ta", 0.6352, 0.6117, 0.18], ["O", 0.4531, 0.2835, 0.4222], ["O", 0.3003, 0.7153, 0.1933], ["Ta", 0.6508, 0.2726, 0.7796], ["O", 0.2897, 0.877, 0.9425], ["O", 0.5733, 0.5987, 0.7231], ["O", 0.2453, 0.3653, 0.9354], ["O", 0.3408, 0.7533, 0.6463], ["O", 0.2251, 0.9567, 0.5314], ["Ta", 0.9593, 0.3454, 0.1827], ["O", 0.8854, 0.6135, 0.6598], ["O", 0.4302, 0.9399, 0.7186], ["O", 0.4677, 0.4899, 0.0748], ["Ta", 0.1936, 0.7996, 0.0978], ["Hf", 0.7164, 0.687, 0.6242], ["Ta", 0.1102, 0.2526, 0.9623], ["O", 0.0247, 0.2356, 0.8227], ["O", 0.2265, 0.2539, 0.5176], ["O", 0.4534, 0.9922, 0.1752], ["O", 0.5099, 0.6678, 0.2807], ["Hf", 0.3572, 0.0504, 0.8483], ["Ta", 0.5157, 0.0896, 0.345], ["O", 0.6813, 0.199, 0.9734], ["Hf", 0.369, 0.563, 0.6514], ["O", 0.7361, 0.1263, 0.7203], ["Hf", 0.0513, 0.9192, 0.5442], ["Hf", 0.2328, 0.7528, 0.8027], ["O", 0.4333, 0.0722, 0.5197], ["O", 0.5549, 0.2079, 0.199], ["Ta", 0.3138, 0.087, 0.1314], ["Hf", 0.0952, 0.2435, 0.6495], ["O", 0.2357, 0.5699, 0.4933], ["Hf", 0.7063, 0.908, 0.4234], ["Hf", 0.5993, 0.4022, 0.448], ["Hf", 0.8304, 0.1229, 0.543], ["O", 0.7835, 0.7398, 0.4486], ["O", 0.1902, 0.5888, 0.7309], ["O", 0.7977, 0.2992, 0.184], ["O", 0.0043, 0.4099, 0.0163], ["Hf", 0.64, 0.3377, 0.0917], ["O", 0.9368, 0.527, 0.203], ["O", 0.4652, 0.5464, 0.4803], ["Ta", 0.3022, 0.4407, 0.083], ["O", 0.2097, 0.1069, 0.9718], ["O", 0.5102, 0.9154, 0.3902], ["O", 0.7666, 0.7078, 0.2201], ["O", 0.3103, 0.4655, 0.2712], ["Hf", 0.542, 0.5666, 0.9004], ["O", 0.9501, 0.5293, 0.4461], ["O", 0.7766, 0.941, 0.0537], ["O", 0.7712, 0.9429, 0.6005], ["O", 0.5683, 0.382, 0.8939], ["O", 0.0173, 0.1995, 0.0996], ["O", 0.006, 0.0746, 0.6324], ["O", 0.5827, 0.8298, 0.579], ["O", 0.3757, 0.6213, 0.86], ["O", 0.6649, 0.0068, 0.2562], ["O", 0.632, 0.4564, 0.2684], ["O", 0.9538, 0.2659, 0.5319], ["O", 0.6568, 0.0989, 0.46], ["O", 0.3252, 0.1254, 0.3064]]}, "structure_after_r2scan": {"lattice_angstrom": [[10.755, 0.189, 0.056], [0.189, 11.026, 0.417], [0.056, 0.417, 10.907]], "sites_fractional": [["O", 0.1973, 0.5891, 0.061], ["Hf", 0.2572, 0.2957, 0.3389], ["O", 0.267, 0.1429, 0.7307], ["O", 0.5112, 0.1444, 0.763], ["Hf", 0.6141, 0.0439, 0.0788], ["O", 0.027, 0.744, 0.1715], ["O", 0.0806, 0.7949, 0.6791], ["Ta", 0.3429, 0.6308, 0.3632], ["O", 0.8509, 0.6906, 0.9637], ["O", 0.0901, 0.7576, 0.9467], ["O", 0.037, 0.4288, 0.6489], ["O", 0.7867, 0.3632, 0.7307], ["O", 0.0724, 0.3094, 0.3117], ["O", 0.2651, 0.2787, 0.1422], ["Hf", 0.9197, 0.675, 0.3282], ["Hf", 0.4014, 0.2364, 0.6174], ["O", 0.57, 0.325, 0.6318], ["O", 0.3355, 0.388, 0.6875], ["Ta", 0.718, 0.804, 0.9599], ["O", 0.5836, 0.7041, 0.0158], ["O", 0.1927, 0.9611, 0.1552], ["O", 0.8993, 0.0082, 0.4227], ["Ta", 0.8689, 0.4253, 0.5758], ["Hf", 0.0011, 0.6111, 0.0415], ["Hf", 0.0611, 0.6193, 0.5982], ["O", 0.4404, 0.1245, 0.9965], ["O", 0.5967, 0.9529, 0.9084], ["O", 0.7053, 0.7942, 0.7843], ["O", 0.3724, 0.7706, 0.4308], ["O", 0.6969, 0.5015, 0.0334], ["O", 0.0292, 0.7597, 0.4469], ["O", 0.7113, 0.5292, 0.5238], ["Ta", 0.3945, 0.8991, 0.5431], ["Hf", 0.6292, 0.9663, 0.7174], ["O", 0.7626, 0.3151, 0.4802], ["Ta", 0.631, 0.5933, 0.1743], ["O", 0.4603, 0.2828, 0.418], ["O", 0.2732, 0.7241, 0.2191], ["Ta", 0.6531, 0.2642, 0.784], ["O", 0.2897, 0.8685, 0.9416], ["O", 0.5669, 0.5932, 0.7125], ["O", 0.2513, 0.381, 0.9342], ["O", 0.3391, 0.7557, 0.6561], ["O", 0.2246, 0.9472, 0.511], ["Ta", 0.9602, 0.3453, 0.1828], ["O", 0.8766, 0.6106, 0.662], ["O", 0.4358, 0.9357, 0.7208], ["O", 0.471, 0.4763, 0.0728], ["Ta", 0.1852, 0.8074, 0.0934], ["Hf", 0.7095, 0.6842, 0.618], ["Ta", 0.123, 0.2628, 0.9663], ["O", 0.037, 0.2422, 0.8288], ["O", 0.2314, 0.2633, 0.5174], ["O", 0.4514, 0.9687, 0.1601], ["O", 0.4965, 0.6435, 0.2649], ["Hf", 0.3675, 0.0407, 0.8545], ["Ta", 0.5224, 0.1093, 0.3565], ["O", 0.6859, 0.1923, 0.9713], ["Hf", 0.3628, 0.5587, 0.6557], ["O", 0.7445, 0.1235, 0.7215], ["Hf", 0.0469, 0.9198, 0.5373], ["Hf", 0.2237, 0.745, 0.8058], ["O", 0.4294, 0.0764, 0.528], ["O", 0.541, 0.2053, 0.1892], ["Ta", 0.3213, 0.0816, 0.1343], ["Hf", 0.1022, 0.2385, 0.6543], ["O", 0.2277, 0.5827, 0.5007], ["Hf", 0.7165, 0.9239, 0.4287], ["Hf", 0.5992, 0.4078, 0.4507], ["Hf", 0.8383, 0.1303, 0.5483], ["O", 0.7808, 0.7513, 0.4403], ["O", 0.1822, 0.5877, 0.7406], ["O", 0.7996, 0.2946, 0.1769], ["O", 0.0227, 0.4225, 0.0228], ["Hf", 0.6389, 0.3299, 0.0835], ["O", 0.9436, 0.5244, 0.2058], ["O", 0.4567, 0.5327, 0.4847], ["Ta", 0.3006, 0.451, 0.0792], ["O", 0.2209, 0.1141, 0.9732], ["O", 0.5104, 0.937, 0.3917], ["O", 0.7577, 0.6842, 0.2206], ["O", 0.2969, 0.4662, 0.2682], ["Hf", 0.5471, 0.5619, 0.894], ["O", 0.9534, 0.5354, 0.4489], ["O", 0.7597, 0.9169, 0.0679], ["O", 0.7875, 0.9426, 0.6063], ["O", 0.5696, 0.3793, 0.8887], ["O", 0.024, 0.2062, 0.1014], ["O", 0.0173, 0.0727, 0.6295], ["O", 0.5918, 0.8415, 0.5764], ["O", 0.374, 0.6101, 0.8618], ["O", 0.67, 0.0268, 0.2633], ["O", 0.6333, 0.4378, 0.265], ["O", 0.9593, 0.2714, 0.5386], ["O", 0.6582, 0.1075, 0.4741], ["O", 0.3329, 0.1237, 0.3054]]}, "run_times": ["r²SCAN and HSE06 on the channel's crystal in our DFT code (8 atoms): 28 s on 16 vCPUs (AMD EPYC).", "melt, quench and vibrations of the glass with PET-MAD, 6 runs (96 atoms): 2,324 to 2,488 s each on 4 vCPUs (AMD EPYC).", "r²SCAN relaxation of the glass in our DFT code, 6 runs (96 atoms): 133 to 468 s each on 16 vCPUs (AMD EPYC, Intel Xeon).", "levels of the glass in our DFT code, once with HSE06 and twice with dielectric-dependent PBE0, 6 runs (96 atoms): 323 to 641 s each on 16 vCPUs (AMD EPYC, Intel Xeon).", "melt and quench of the insulator on the channel with PET-MAD, 10 runs (244 atoms): 1,042 to 1,376 s each on 16 vCPUs (AMD EPYC).", "r²SCAN relaxation of the stack in our DFT code, 10 runs (244 atoms): 355 to 905 s each on 16 vCPUs (AMD EPYC, Intel Xeon)."]}